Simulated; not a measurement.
{"material": "amorphous Ta₀.₇Ca₀.₃O₁.₄₉N₀.₃₇ on GaN", "family": "amorphous insulators on GaN and silicon carbide", "design": {"channel": "GaN", "host": "Ta", "guest": "Ca", "share": 0.3, "nitrogen": 0.2}, "what": "band alignment of amorphous Ta₀.₇Ca₀.₃O₁.₄₉N₀.₃₇ on GaN(0001)", "method": "The line-up is the mean of 10 stacks in r²SCAN, and the insulator's edges are the median of 6 vibrating cells in dielectric-dependent PBE0. All were quenched with the learned potential PET-MAD. The channel's edges are HSE06's, with spin–orbit coupling. The code is our DFT code, but for the channel's lattice and spin–orbit shift and the permittivity, which are VASP's. The interfaces are abrupt, with no interlayer. A stack has a gap if r²SCAN gives it over 0.3 eV at its one k-point. The others are averaged in, and the barriers are unsound if they are the majority. The optical permittivity is from r²SCAN in VASP.", "check_against_measurements": {"summary": "Barriers for holes were compared with 18 photoemission values from three groups, mostly of simple oxides on GaN. A change of insulator within one group's values was 0.63 eV off, against 1.03 eV for predicting no change, but among the metal oxides alone it was hardly better than predicting no change. Barriers for electrons failed the same check (1.6 eV off, no better than no change), and oxynitrides, the interface's own dipole and the other properties are unchecked.", "properties": {"barrier for holes": {"bar": "missed, with an error in a change of 0.63 eV, where 0.5 was allowed and predicting no change gives 1.03", "least_change_taken_as_resolved": "0.65 eV"}}, "failed": {"barrier for electrons": "an error in a change of 1.63 eV, against a bar of 0.50 and 1.60 for predicting no change"}}, "known_limit": "Against 12 measured cases on GaN and SiC, ten of this method's conduction edges were within about 0.8 eV, as often high as low. MgO's was about 3 eV too low, and that of an oxide of Al and Ti 1.5 eV too high. So a change in the barrier for electrons between insulators was no better than predicting none.", "caveats": ["By our own rule, a cell is partly crystallised if its cations' strongest Bragg peak is over half a perfect crystal's. Glassy ones have 0.15 to 0.4 of it, and some lie between.", "The hybrid's gaps of these glasses can miss those of real films by about 2 eV either way. Silica's is 9.9 eV against a measured 8.9 (Afanas'ev and Stesmans, 2000), and MgO's barriers on GaN are 2.3 eV for holes and 0.1 for electrons, against a measured 1.2 and 2.8 (Supardan and colleagues, 2019)."], "against_photoemission": "This very pair wasn't compared. In the check's Ta₂O₅ on GaN, the insulator's conduction edge over the channel's valence edge is 0.78 eV above one group's measured value, and the barrier for holes is 0.44 eV above one group's measured value. Nitrogen moves the valence edge, and this design may miss by another amount.", "percent_of_stacks_with_a_gap": 100.0, "channel_gap_ev": 3.154, "values": {"electron_barrier_ev": 0.973, "hole_barrier_ev": 0.48, "insulator_gap_ev": 4.607, "density_g_cm3": 6.514, "optical_permittivity": 4.153}, "standard_errors_of_sampling": {"electron_barrier_ev": 0.072, "hole_barrier_ev": 0.091, "insulator_gap_ev": 0.066, "density_g_cm3": 0.097, "optical_permittivity": 0.074}, "partly_crystallised_but_counted_with_the_rest": {"stacks": "0 of 10", "cells_of_the_glass": "0 of 6"}, "definitions": "The barrier for holes is the channel's valence edge less the insulator's, and that for electrons is the insulator's conduction edge less the channel's. By our own rule, the glass's valence edge passes over one filled level for every 20 anions, which in oxides usually puts it 0.2 to 0.7 eV under the highest, and with nitrogen can put it further. Its conduction edge passes over up to as many empty levels that are spread over fewer than ten atoms.", "run_times": ["r²SCAN and HSE06 on the channel's crystal in our DFT code (4 atoms): 11 s on 16 vCPUs (Intel Xeon).", "melt, quench and vibrations of the glass with PET-MAD, 6 runs (103 atoms): 727 to 2,045 s each on 4 vCPUs (AMD EPYC, Intel Xeon).", "r²SCAN relaxation of the glass in our DFT code, 6 runs (103 atoms): 327 to 917 s each on 16 vCPUs (Intel Xeon).", "levels of the glass in our DFT code, once with HSE06 and twice with dielectric-dependent PBE0, 6 runs (103 atoms): 311 to 1,018 s each on 16 vCPUs (Intel Xeon).", "melt and quench of the insulator on the channel with PET-MAD, 10 runs (282 atoms): 662 to 3,129 s each on 16 vCPUs (AMD EPYC, Intel Xeon).", "r²SCAN relaxation of the stack in our DFT code, 10 runs (372 atoms): 605 to 873 s each on 16 vCPUs (Intel Xeon)."]}